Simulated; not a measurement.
{"formula": "FrTlF2", "space_group": "C2/m", "property": "relaxed structure and formation energy", "method": {"name": "r²SCAN", "program": "our DFT code", "known_error": "On oxides and halides in our tests, it missed measured formation enthalpies by 0.07 eV per atom and volumes by 1% on average."}, "notes": ["The values with spin–orbit coupling rest on a further run, with no atom moved. All the others leave it out. In our tests on six compounds, our DFT code and VASP differed by 0.01 eV per atom on average in the coupling's effect on the formation energy.", "The hull is built from a list of measured and predicted phases of these elements, in the same method. Most of those were relaxed by a learned potential and then loosely by DFT, which in a few left the potential's cell as it was.", "A label such as F1 counts that element's sites, in the structure's order.", "The formation energy is relative to bcc Fr (a calculated form, as the solid has never been made), hcp Tl and F₂ molecules.", "Our list of phases has no other structure of this formula, so none was compared.", "Nearly all the compounds of Fr from which the hull is built are copies of like elements' compounds, so a missing competing phase is likelier than usual.", "Francium has no stable isotope, so this crystal is radioactive.", "Without spin–orbit coupling, the gap in r²SCAN of a halide of Tl or Pb is typically about 10% too narrow.", "With spin–orbit coupling a gap in r²SCAN is usually too narrow, so it needn't be nearer the real one than the gap without."], "values": {"formation_energy_eV_per_atom": -2.317, "energy_above_hull_meV_per_atom": 10, "band_gap_eV": 4.09, "gap_is_direct": false, "least_direct_gap_eV": 4.2, "density_g_per_cm3": 7.29, "volume_Å3_per_atom": 26.51, "magnetic_order": "none", "formation_energy_with_spin_orbit_eV_per_atom": -2.28, "band_gap_with_spin_orbit_eV": 3.94, "least_direct_gap_with_spin_orbit_eV": 4.04, "dimensions_of_bonding": 3, "is_polar": false, "nearest_neighbours_Å": {"Tl–F": 2.33, "Fr–F": 2.97}, "neighbours": {"Fr": "6 F at 2.97 to 3.28 Å", "Tl": "4 F (1 at 2.33, 1 at 2.45 and 2 at 2.78 Å, the nearest two 86° apart) [TlF₄, all to one side, with angles of 86 and 169°]", "F1": "3 Tl (1 at 2.45 and 2 at 2.78 Å) and 3 Fr (1 at 3.16, 1 at 3.25 and 1 at 3.28 Å)", "F2": "1 Tl at 2.33 Å and 3 Fr at 2.97 Å"}, "shortest_distances_of_other_pairs_Å": {"Tl–Tl": 3.83}, "lowest_mixture_of_other_formulas": [{"formula": "Fr2TlF3", "space_group": "Cmcm", "share_of_atoms": 0.75, "formation_energy_eV_per_atom": -2.475, "structure_is_by_analogy": true}, {"formula": "TlF", "space_group": "Pbcm", "share_of_atoms": 0.25, "formation_energy_eV_per_atom": -1.882, "structure_is_from": "the Materials Project"}], "energy_above_that_mixture_meV_per_atom": 10}, "structure": {"cell": {"a": 13.565, "b": 5.528, "c": 6.355, "beta": 117.13}, "sites": [["Fr", "4i", 0.1124, 0, 0.3614], ["Tl", "4i", 0.3597, 0, 0.0923], ["F", "4i", 0.1568, 0, 0.8948], ["F", "4i", 0.3469, 0, 0.4459]], "relaxed_in": "r²SCAN", "before_relaxation": {"source": "a guess, made by putting other elements into another crystal's structure, with its cell estimated from like compounds, by learned potentials and a fit to DFT's volumes", "space_group": "C2/m", "cell": {"a": 13.474, "b": 5.605, "c": 6.293, "beta": 117.29}, "sites": [["Fr", "4i", 0.1134, 0, 0.3586], ["Tl", "4i", 0.3626, 0, 0.0946], ["F", "4i", 0.1519, 0, 0.89], ["F", "4i", 0.3524, 0, 0.4617]]}}, "notes_on_the_results": {"notes": ["DFT reaches this structure both by itself and after a learned potential has taken the relaxation's first steps. No distortion of lower symmetry was looked for, except any that an order of spins or orbitals brings, so the crystal may be unstable against one.", "Through its 4 F, Tl shares edges with 2 Tl, and corners with 2 Tl (Tl–F–Tl 169°). That count leaves out Fr.", "The relaxed crystal is itself among the listed phases, one built by analogy with a form of CsTlF₂.", "No moments survive from a start with parallel spins.", "The band gap is indirect, from a point near k = (0, 0.45, 0.5) to a point near k = (0, 0.48, 0). The least direct gap lies at a point near k = (0, 0.47, 0). Here k is in the reciprocal axes of the conventional cell."]}, "run_times": {"relaxation_and_ground_state": ["The learned potential PET-MAD, first guess at the structure, which DFT may not use (8 atoms): 11 s on 4 vCPUs (AMD EPYC).", "Our DFT code, r²SCAN single point, 4 runs (8 atoms): from 5 s (36 k-points) to 34 s (48 k-points, spin-polarised) on 4 vCPUs, summing to 65 s.", "Our DFT code, r²SCAN relaxation, 3 runs (8 atoms): from 10 s (48 k-points, 2 steps) to 44 s (32 k-points, 5 steps) on 4 vCPUs, summing to 98 s.", "Our DFT code, r²SCAN single point with band energies, 2 runs (8 atoms, 48 k-points): 6 s (bands at 17 k-points) and 11 s (bands at 80 k-points) on 4 vCPUs (AMD EPYC).", "Our DFT code, r²SCAN+SOC single point with band energies, 2 runs (8 atoms, 36 k-points): 22 s (bands at 13 k-points) and 3.2 min (with a search for the band edges over many further k-points) on 16 vCPUs (Intel Xeon).", "Together these used 70 vCPU-minutes."]}}